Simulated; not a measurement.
{"formula": "BaCuSF", "space_group": "P4/nmm", "property": "point defect", "of": {"defect": "S vacancy"}, "method": {"name": "r²SCAN supercell at one k-point, searched from several starting structures in PBEsol, corrected for its size, and set against HSE06's band edges", "program": "VASP 6.6.1, with our DFT code for the band edges and the permittivity, and pydefect 0.10.1 for the correction", "known_error": "Seven anion vacancies' levels were 0.6 eV from measured ones on average; formation energies were 0.5 eV off for Schottky and Frenkel pairs, nearly all in halides, and a like calculation of neutral oxygen vacancies was 0.8 eV off."}, "notes": ["Charges from +2 to 0 were calculated, in a supercell of 64 atoms whose images lie 11.6 Å apart. There, at one mean-value k-point, away from Γ, VASP relaxed six defect structures with PBEsol, and then, with r²SCAN, the best at each charge that the defect held. A relaxation stops, often at its first step in the second functional, once it is predicted to gain under 4 meV more in the first or 8 meV in the second, and that gain is counted. One that runs out of steps may have up to 50 meV left. The size correction (after Kumagai and Oba) uses a static permittivity of 12.2 to 14.0 by axis.", "F₂ is taken as no richer than at 1000 K and 1 bar, and all else is at 0 K.", "The remaining notes are on the crystal's structure and ground state.", "r²SCAN puts Cu's and Ag's filled d levels too high, so such a compound's gap is typically 0.6 to 1.1 eV too narrow, and can close."], "caution": "Some of these results are doubtful; see the notes after them.", "values": {"host_band_gap_eV": 2.76, "stable_charges": [2, 0], "further_charges_may_be_stable": true, "transition_levels": [{"charges": "+2/0", "above_valence_band_eV": 0.79, "below_conduction_band_eV": 1.98}], "formation_energy_with_fermi_level_at_valence_band_top_eV": {"+2": 0.85, "+1": 1.95, "0": 2.42}, "formation_energy_with_fermi_level_in_mid_gap_eV": 2.42, "growth_for_these_energies": {"favours_the_defect": "most", "chemical_potentials_from_elements_at_0_K_eV": {"S": -0.85}, "in_equilibrium_with": ["elemental Cu", "solid BaF₂ from the Materials Project", "solid BaS from the Materials Project"]}, "opposite_growth": {"chemical_potentials_from_elements_at_0_K_eV": {"S": -0.49}, "in_equilibrium_with": ["solid BaF₂ from the Materials Project", "solid BaS from the Materials Project", "solid BaCu₃S₃ from Alexandria"], "adds_to_formation_energy_eV": 0.37}, "capture_of_a_carrier": {"charge_before": 2, "captures": "electron", "zero_phonon_line_eV": 1.67, "relaxation_energy_eV": 0.56, "mean_phonon_energy_meV": 20, "huang_rhys_factor": 27.9, "classical_barrier_to_nonradiative_capture_eV": 0.56, "emission_peak_if_radiative_eV": 1.12, "emission_width_at_300_K_eV": 0.41}}, "structure": {"origin_choice": 2, "cell": {"a": 4.092, "c": 9.071}, "sites": [["Ba", "2c", 0.25, 0.25, 0.3209], ["Cu", "2a", 0.75, 0.25, 0], ["S", "2c", 0.25, 0.25, 0.8568], ["F", "2b", 0.75, 0.25, 0.5]], "relaxed_in": "r²SCAN", "starting_structure": "a calculated one from the Materials Project"}, "ground_state": {"method": "r²SCAN", "program": "our DFT code", "energy_above_hull_meV_per_atom": 0, "magnetic_order": "none"}, "notes_on_the_results": {"notes": ["Aligned by the mean electrostatic potential, HSE06's valence-band top lies 0.70 eV below r²SCAN's, and its conduction-band bottom 0.18 eV above r²SCAN's, whose gap is 1.87 eV with the supercell's settings. Unless it is said below, a deep level stays put while those edges move, so its depth changes by that edge's shift.", "The level (+2/0) takes more than one electron at once (negative U), and there the charge +1 lies 0.31 eV higher.", "At a charge of +2, its 4 nearest Cu (at first 2.42 Å away) move about 0.5 Å outwards. At a charge of 0, its 4 nearest Cu (at first 2.42 Å away) move about 0.3 Å inwards.", "At a charge of +2 the defect can capture an electron from the conduction-band bottom, which frees 1.67 eV. The atoms then move, by 5.0 amu^½ Å in mass-weighted distance, and give 0.56 eV to phonons, so the emission peaks at 1.12 eV. Of that relaxation, 0.25 eV is the correction for the cell's size, mostly for the ions' polarisation beyond it. The motion and its forces are only those within the cell. By the forces that set off that motion, the phonons' mean energy is 20 meV, and so the Huang–Rhys factor is 28. That makes the band 0.25 eV wide at half its height in the cold, and 0.41 eV at 300 K. The two states' parabolas cross 0.56 eV up, which is the classical barrier to capture without light. Any error in HSE06's gap passes into these energies. This capture is at the level (+2/+1), 1.09 eV above the valence-band top and 1.67 eV below the conduction-band bottom. That isn't among the levels above, since the state at a charge of +1 misses being stable by 0.31 eV where it comes nearest. In that state, with one unpaired electron, its 4 nearest Cu (at first 2.42 Å away) move about 0.25 Å outwards. Stiff modes rule the phonons' mean energy, so the Huang–Rhys factor is a lower bound. In our tests in GaN, this method's emission peaks were 0.15 to 0.9 eV too low.", "No run was made at a negative charge, since the search stops where PBEsol shows no level of the defect's own for more electrons, so such a state isn't ruled out.", "HSE06 often makes so wide a gap too narrow, by a few tenths of an eV or, in the widest, by over 2 eV, so levels may lie further from one edge or both than is given, and one just inside the true gap may be missed. The edges' error also passes into the formation energies of charged states, and of those with a shallow or localised carrier."]}, "run_times": {"this_property": ["Our DFT code, r²SCAN single point (8 atoms, 64 k-points): 16 s on 4 vCPUs (AMD EPYC 7R43).", "Our DFT code, HSE06 single point (8 atoms, 64 k-points): 10 s on 16 vCPUs (AMD EPYC).", "Our DFT code, r²SCAN single point with band energies (8 atoms, 128 k-points, bands at 4 k-points): 4 s on 4 vCPUs (AMD EPYC 9R45).", "Our DFT code, r²SCAN DFPT Γ-point phonons, permittivity and Born charges with their ground state (8 atoms, 100 k-points, further k-points of its own for the field's response): 63 s on 4 vCPUs (Intel Xeon 6975P-C).", "pydefect, finite-size charge corrections, 8 runs: 2 to 3 s each on 4 vCPUs (AMD EPYC), summing to 17 s.", "Its runs, timed or not, include those on the perfect crystal, and any on an element, but not those behind its hull of competing phases."]}}